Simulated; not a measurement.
{"formula": "Sc2Ir3Ga9", "space_group": "Cmcm", "property": "Mössbauer parameters", "of": {"nucleus": "193Ir"}, "method": {"name": "r²SCAN", "program": "dft", "known_error": "These runs use's own PAW data, which differ from the ground state's."}, "notes": ["Spin–orbit coupling is left out, which can move the gradients at and beside Ir. In our tests it moved some heavy elements' by next to nothing, and Bi's in Bi₂Se₃ by over half."], "caution": "Some of these results are doubtful; see the notes after them.", "values": {"sites": {"Ir1": {"isomer_shift_mm_per_s": -0.26, "quadrupole_splitting_mm_per_s": -0.93, "Vzz_1e21_V_per_m2": -6.05, "asymmetry": 0.08, "Vzz_axis": "at 44° to its shortest bond (to Ga)"}, "Ir2": {"isomer_shift_mm_per_s": -0.22, "quadrupole_splitting_mm_per_s": 0.56, "Vzz_1e21_V_per_m2": 3.45, "asymmetry": 0.61, "Vzz_axis": "at 48° to its shortest bond (to Ga)"}}, "mean_isomer_shift_mm_per_s": -0.23}, "structure": {"cell": {"a": 12.836, "b": 7.41, "c": 9.334}, "sites": [["Sc", "8g", 0.1646, 0.1663, 0.25], ["Ir", "4a", 0, 0, 0], ["Ir", "8e", 0.3285, 0, 0], ["Ga", "4c", 0, 0.8735, 0.25], ["Ga", "8f", 0, 0.3306, 0.0738], ["Ga", "8g", 0.1052, 0.5572, 0.25], ["Ga", "16h", 0.1683, 0.1657, 0.5821]], "relaxed_in": "r²SCAN", "starting_structure": "a guess, made by putting other elements into another crystal's structure, and relaxing or resizing it with learned potentials"}, "ground_state": {"method": "r²SCAN", "program": "dft", "energy_above_hull_meV_per_atom": 0, "magnetic_order": "none"}, "notes_on_the_results": {"notes": ["The parameters are for atoms at rest. Velocities are for the γ ray of 73 keV. The splitting has the sign of eQVzz, for the ground level's tabulated quadrupole moment Q of +751 mb (Stone, IAEA, INDC(NDS)-0833, 2021). A site's number counts its element's sites in the structure's order.", "At Ir2, a coarser mesh of k-points changes the quadrupole splitting by 0.05 mm/s.", "By Löwdin's projections in the DFT code, Ir1's d orbitals hold 8.13 electrons, and dxy + dx²−y² − (dxz + dyz)/2 − dz² is +0.02, with z along the axis of Vzz; Ir2's d orbitals hold 8.13 electrons, and dxy + dx²−y² − (dxz + dyz)/2 − dz² is 0.00, with z along the axis of Vzz. These counts move charge from anions to cations, so they compare only between sites with like neighbours, and to about 0.03 electron. A positive imbalance makes Vzz more positive, but uneven p orbitals, which aren't counted, often outweigh it.", "The isomer shift is against Ir metal, from the density at the nucleus by a straight line that is fitted to the measured shifts of 7 sites. So few sites make the known error itself unsure, and five of them are complex ions, which we calculated in salts of our own choice."]}, "run_times": {"this_property": ["r²SCAN single point with electric field gradients (28 atoms, 240 k-points): 1.9 min on 4 vCPUs (Intel Xeon).", "r²SCAN single point with electric field gradients on a coarser k-mesh as a check (28 atoms, 144 k-points): 44 s on 4 vCPUs (Intel Xeon).", "r²SCAN single point (28 atoms, 240 k-points): 73 s on 16 vCPUs (Intel Xeon).", "Together these used 30 vCPU-minutes."]}}